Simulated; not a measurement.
{"formula": "Na3Li5Br8", "space_group": "R-3m", "property": "refractive index and optical absorption", "method": {"name": "r²SCAN by independent particles, moved to HSE06's gap, without excitons, local fields, phonons or spin–orbit coupling", "program": "dft", "known_error": "In our tests on 54 crystals with direct gaps over 1.2 eV, it missed the refractive index measured below the gap by 3% on average, while Abbe numbers were about a quarter too high, and absorption near the edge was often only half the measured."}, "notes": ["The onsets rest on HSE06's gap, which is too narrow in such halides, and leave out excitons, which lower a real edge and so take back part of that error. In our tests on five, that gap lay from 1.5 eV under the measured edge of absorption to 0.3 above it.", "The remaining notes are on the crystal's structure and ground state.", "The gap of a halide in r²SCAN is typically 25 to 35% too narrow, by our tests."], "caution": "Some of these results are doubtful; see the notes after them.", "values": {"refractive_index_at_long_wavelengths": 1.76, "electronic_permittivity": 3.1, "refractive_index_at_589_nm": 1.79, "birefringence_at_long_wavelengths": 0.001, "birefringence_at_589_nm": 0.001, "abbe_number": 37, "onset_of_direct_absorption_at_1_per_μm_eV": 5.81, "onset_above_band_gap_eV": 0.01, "onset_of_direct_absorption_at_10_per_μm_eV": 6.48, "direct_absorption_at_589_nm_per_μm": 0, "efficiency_of_an_ideal_solar_cell_0.5_μm_thick_by_direct_absorption_percent": 0.0}, "structure": {"cell": {"a": 7.998, "c": 19.7}, "sites": [["Na", "9d", 0.5, 0, 0.5], ["Li", "3a", 0, 0, 0], ["Li", "3b", 0, 0, 0.5], ["Li", "9e", 0.5, 0, 0], ["Br", "6c", 0, 0, 0.2563], ["Br", "18h", 0.1626, 0.8374, 0.5875]], "relaxed_in": "r²SCAN", "starting_structure": "a calculated one from the Alexandria database"}, "ground_state": {"method": "r²SCAN", "program": "dft", "energy_above_hull_meV_per_atom": 17, "magnetic_order": "none"}, "notes_on_the_results": {"notes": ["Every transition is moved up by 0.38 eV, which makes the least direct gap 5.79 eV, as in HSE06. That is also its band gap.", "The transition across r²SCAN's least direct gap, at Γ, is allowed: its Kane energy 2|p|²/m is 11.50 eV, as a mean over polarisations (11 across c and 12 along c). That is summed over the 3 transitions within about 0.03 eV of the lowest.", "The polarisations' onsets lie close together: their spread, from where one reaches 1 per μm to where all do, is 0.01 eV.", "Up to 13 eV, the mean ε₂, smoothed by 0.1 eV, has peaks of 6.8 at 8.6 eV and 7.0 at 10.3 eV.", "Spin–orbit coupling, which is left out, narrows the least direct gap by 0.18 eV, and may move the onsets by as much."]}, "run_times": {"this_property": ["HSE06 single point with band energies (16 atoms, 16 k-points, bands at 2 k-points): 8 s on 16 vCPUs (AMD EPYC).", "r²SCAN single point with independent-particle optics (16 atoms, 4×4×4 k-mesh, 117 bands, k·p interpolation between the k-points): 46 s on 4 vCPUs (Intel Xeon).", "r²SCAN single point with independent-particle optics (16 atoms, 4×4×4 k-mesh, 1 k-point for the optics, 40 empty bands): 12 s on 4 vCPUs (Intel Xeon).", "Together these used 6.0 vCPU-minutes."]}}